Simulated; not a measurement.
{"formula": "ScCu5Al7", "space_group": "Imm2", "property": "relaxed structure and formation energy", "method": {"name": "r²SCAN", "program": "dft", "known_error": "On alloys and other crystals with few anions or none in our tests, it missed measured formation enthalpies by 0.05 eV per atom and volumes by 1.5% on average. Its competing phases and elements may have used one too. Put on one zero, their energies agreed within 0.13 meV per atom in nine of ten, but about one magnetic run in fifty ended in another state."}, "notes": ["A learned potential took the relaxation's first steps, and DFT finished it. No distortion of lower symmetry was looked for, except any that an order of spins or orbitals brings, so the crystal may be unstable against one.", "The hull is built from a list of measured and predicted phases of these elements, in the same method. Most of those were relaxed by a learned potential and then loosely by DFT, which in a few left the potential's cell as it was.", "In our tests the cohesive energies of 22 transition metals missed by 0.4 eV per atom on average, and a compound carries its elements' errors in proportion.", "The states at the Fermi level are averaged over about 0.1 eV.", "A label such as Cu1 counts that element's sites, in the structure's order.", "The formation energy is relative to hcp Sc (ferromagnetic in r²SCAN, unlike the real metal; the moments lower that metal by about 40 meV per Sc atom), fcc Cu and fcc Al.", "Our list of phases has no other structure of this formula, so none was compared."], "structure": {"cell": {"a": 5.031, "b": 8.586, "c": 8.548}, "sites": [["Sc", "2a", 0, 0, 0], ["Cu", "2b", 0, 0.5, 0.2688], ["Cu", "8e", 0.2488, 0.2534, 0.744], ["Al", "2a", 0, 0, 0.3473], ["Al", "2a", 0, 0, 0.6568], ["Al", "2b", 0, 0.5, 0.7231], ["Al", "4d", 0, 0.2976, 0.4884], ["Al", "4d", 0, 0.3447, 0.0034]], "relaxed_in": "r²SCAN", "before_relaxation": {"source": "a calculated one from the Alexandria database", "space_group": "Imm2", "cell": {"a": 5.07, "b": 8.703, "c": 8.601}, "sites": [["Sc", "2a", 0, 0, 0], ["Cu", "2b", 0, 0.5, 0.2659], ["Cu", "8e", 0.2488, 0.2541, 0.7428], ["Al", "2a", 0, 0, 0.3473], ["Al", "2a", 0, 0, 0.6565], ["Al", "2b", 0, 0.5, 0.7221], ["Al", "4d", 0, 0.3008, 0.487], ["Al", "4d", 0, 0.3441, 0.0021]]}}, "values": {"formation_energy_eV_per_atom": -0.349, "energy_above_hull_meV_per_atom": 0, "cohesive_energy_eV_per_atom": 4.09, "band_gap_eV": 0.0, "states_at_fermi_level_per_eV_per_atom": 0.23, "unenhanced_sommerfeld_coefficient_mJ_per_K2_per_mol_of_atoms": 0.55, "density_g_per_cm3": 4.96, "volume_Å3_per_atom": 14.2, "magnetic_order": "none", "dimensions_of_bonding": 3, "is_polar": true, "nearest_neighbours_Å": {"Cu–Al": 2.47, "Cu–Cu": 2.5, "Sc–Al": 2.93}, "neighbours": {"Sc": "10 Al at 2.93 to 3.16 Å and 10 Cu (2 at 3.20, 4 at 3.23 and 4 at 3.33 Å)", "Cu1": "4 Cu at 2.53 Å, 6 Al (2 at 2.56, 2 at 2.63 and 2 at 2.69 Å) and 2 Sc at 3.20 Å [distorted icosahedron]", "Cu2": "7 Al at 2.47 to 2.66 Å, 3 Cu (1 at 2.50 and 2 at 2.53 Å) and 2 Sc at 3.23 and 3.33 Å [icosahedron]", "Al1": "4 Cu at 2.62 Å, 9 Al at 2.65 to 3.14 Å and 1 Sc at 2.97 Å", "Al2": "6 Cu (4 at 2.62 and 2 at 2.69 Å), 7 Al (1 at 2.65, 2 at 2.93 and 4 at 3.13 Å) and 1 Sc at 2.93 Å", "Al3": "4 Cu at 2.47 Å, 6 Al (2 at 2.65, 2 at 2.73 and 2 at 2.74 Å) and 2 Sc at 3.16 Å [distorted icosahedron]", "Al4": "5 Cu (2 at 2.48, 2 at 2.55 and 1 at 2.56 Å), 5 Al at 2.65 to 2.93 Å and 2 Sc at 3.06 Å", "Al5": "5 Cu (2 at 2.56, 1 at 2.63 and 2 at 2.66 Å), 8 Al at 2.67 to 3.14 Å and 1 Sc at 2.96 Å"}, "lowest_mixture_of_other_formulas": [{"formula": "ScCu6Al6", "space_group": "Immm", "share_of_atoms": 0.667, "formation_energy_eV_per_atom": -0.371, "structure_is_by_analogy": true}, {"formula": "CuAl2", "space_group": "Fm-3m", "share_of_atoms": 0.231, "formation_energy_eV_per_atom": -0.211, "structure_is_from": "the Materials Project"}, {"formula": "ScAl3", "space_group": "Pm-3m", "share_of_atoms": 0.103, "formation_energy_eV_per_atom": -0.481, "structure_is_from": "the Materials Project"}], "energy_above_that_mixture_meV_per_atom": -4}, "notes_on_the_results": {"notes": ["The relaxed crystal is itself among the listed phases, one built by analogy with a form of YCu₅Al₇.", "No lower state came from starting with parallel or opposed spins."]}, "run_times": {"relaxation_and_ground_state": ["The learned potential PET-MAD, first guess at the structure, which DFT may not use (13 atoms): 13 s on 4 vCPUs (AMD EPYC).", "r²SCAN single point, 6 runs (13 atoms): from 16 s (160 k-points, light settings) to 30 s (160 k-points, spin-polarised, light settings) on 4 vCPUs (AMD EPYC), summing to 2.3 min.", "r²SCAN single point, 4 runs: from 15 s (13 atoms, 500 k-points) to 28 s (26 atoms, 80 k-points, spin-polarised, light settings) on 16 vCPUs (AMD EPYC), summing to 97 s.", "r²SCAN relaxation, 2 runs (13 atoms): 16 s (256 k-points, 5 steps) and 21 s (500 k-points, 4 steps) on 16 vCPUs (AMD EPYC).", "r²SCAN single point with band energies (13 atoms, 256 k-points, bands at 228 k-points): 19 s on 16 vCPUs (AMD EPYC).", "Together these used 51 vCPU-minutes."]}}